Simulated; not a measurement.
{"formula": "MnIn2TiO6", "space_group": "R3", "property": "relaxed structure and formation energy", "method": {"name": "r²SCAN+U (U = 1.7 eV on Mn and 1.4 eV on Ti)", "program": "dft", "known_error": "On oxides and halides with a U in our tests, it missed measured formation enthalpies by 0.03 eV per atom and volumes by 1% on average. Its competing phases and elements may have used any of our builds. Put on one zero, their energies agreed within 0.13 meV per atom in nine of ten, but about one magnetic run in fifty ended in another state."}, "notes": ["A learned potential took the relaxation's first steps, and DFT finished it. No distortion of lower symmetry was looked for, except any that an order of spins or orbitals brings, so the crystal may be unstable against one.", "The hull is built from a list of measured and predicted phases of these elements, in the same method. Most of those were relaxed by a learned potential and then loosely by DFT, which in a few left the potential's cell as it was.", "The energies of the metals with a U, and of O₂, F₂ and Cl₂, each have a shift that is fitted to measured formation enthalpies.", "A label such as In1 counts that element's sites, in the structure's order.", "The formation energy is relative to Mn's fitted energy, tetragonal In, Ti's fitted energy and O₂'s fitted energy.", "Our list of phases has no other structure of this formula, so none was compared.", "In our tests on oxides of divalent Mn or Ni, the gap in r²SCAN with a U was mostly too narrow, by up to 1.8 eV.", "r²SCAN+U can choose the wrong magnetic order, or give one to a crystal that really has none."], "caution": "Some of these results are doubtful; see the notes after them.", "structure": {"cell": {"a": 5.357, "c": 14.28}, "sites": [["Mn", "3a", 0, 0, 0], ["In", "3a", 0, 0, 0.2196], ["In", "3a", 0, 0, 0.7201], ["Ti", "3a", 0, 0, 0.5086], ["O", "9b", 0.0075, 0.7182, 0.6071], ["O", "9b", 0.0333, 0.3328, 0.1141]], "relaxed_in": "r²SCAN+U (U = 1.7 eV on Mn and 1.4 eV on Ti)", "before_relaxation": {"source": "a calculated one from the Alexandria database", "space_group": "R3", "cell": {"a": 5.416, "c": 14.47}, "sites": [["Mn", "3a", 0, 0, 0], ["In", "3a", 0, 0, 0.2196], ["In", "3a", 0, 0, 0.7181], ["Ti", "3a", 0, 0, 0.5066], ["O", "9b", 0.0089, 0.7192, 0.6057], ["O", "9b", 0.0352, 0.3343, 0.113]]}}, "values": {"formation_energy_eV_per_atom": -2.335, "energy_above_hull_meV_per_atom": 54, "band_gap_eV": 1.64, "gap_is_direct": false, "least_direct_gap_eV": 2.0, "density_g_per_cm3": 6.01, "volume_Å3_per_atom": 11.83, "magnetic_order": "ferromagnetic", "kind_of_order_is_decided_in_this_method": false, "net_moment_μB_per_formula_unit": 5.0, "dimensions_of_bonding": 3, "is_polar": true, "nearest_neighbours_Å": {"Ti–O": 1.92, "Mn–O": 2.08, "In–O": 2.1}, "neighbours": {"Mn": "6 O (3 at 2.08 and 3 at 2.36 Å) [MnO₆ octahedron, uneven bonds, angles 77 to 104°]", "In1": "6 O (3 at 2.10 and 3 at 2.27 Å) [InO₆ octahedron, angles 78 to 107°]", "In2": "6 O (3 at 2.15 and 3 at 2.22 Å) [InO₆ octahedron, angles 73 to 105°]", "Ti": "6 O (3 at 1.92 and 3 at 2.08 Å) [TiO₆ octahedron, angles 79 to 101°]", "O1": "1 Ti at 2.08 Å, 1 Mn at 2.08 Å and 2 In at 2.10 and 2.22 Å", "O2": "1 Ti at 1.92 Å, 2 In at 2.15 and 2.27 Å and 1 Mn at 2.36 Å"}, "shortest_distances_of_other_pairs_Å": {"In–Ti": 3.02, "Mn–In": 3.14, "Mn–Ti": 3.83, "In–In": 3.9}, "lowest_mixture_of_other_formulas": [{"formula": "In2O3", "space_group": "Ia-3", "share_of_atoms": 0.5, "formation_energy_eV_per_atom": -1.94, "structure_is_from": "the Materials Project"}, {"formula": "MnTiO3", "space_group": "R-3", "share_of_atoms": 0.5, "formation_energy_eV_per_atom": -2.84, "structure_is_from": "the Materials Project"}], "energy_above_that_mixture_meV_per_atom": 54}, "notes_on_the_results": {"notes": ["Another state ties with parallel spins, which are shown by convention.", "The lowest orders that were compared lie within 1 meV per magnetic atom of each other, so in this method the crystal would order only below about 10 K, if at all, unless other pairs of spins couple more strongly.", "Through its 6 O, Mn shares a face with 1 In, edges with 3 In, and corners with 3 In and 6 Ti. Through its 6 O, In1 shares a face with 1 Mn, edges with 3 Ti, and corners with 3 Mn and 6 In (In–O–In 124 to 129°). Through its 6 O, In2 shares a face with 1 Ti, edges with 3 Mn, and corners with 6 In (In–O–In 124 to 129°) and 3 Ti. Through its 6 O, Ti shares a face with 1 In, edges with 3 In, and corners with 6 Mn and 3 In.", "The magnetic order is undecided, since the lowest states are too close to rank with confidence.", "The gap depends on the order: in r²SCAN+U and on the same k-points, another state, with opposed spins and no net moment, has a gap that is 0.29 eV wider.", "Occupations of the d shells' natural orbitals, out of 1 for each spin, with U = 1.7 eV on Mn and 1.4 eV on Ti: Mn, majority 1.00 × 2, 0.99, 0.98 × 2 and minority 0.09 × 2, 0.03 × 3; Ti, majority 0.30 × 2, 0.18, 0.17 × 2 and minority 0.28 × 2, 0.15 × 3.", "The band gap is indirect, from a point near k = (0, 0, 1.02) to Γ. Both edges of the gap belong to the majority spin. The least direct gap within one spin lies at a point near k = (0, 0, 0.22). Here k is in the reciprocal axes of the conventional cell."]}, "run_times": {"relaxation_and_ground_state": ["The learned potential PET-OMat, first guess at the structure, which DFT may not use (10 atoms): 8 s on 4 vCPUs (AMD EPYC).", "r²SCAN+U single point, 6 runs (spin-polarised): from 11 s (10 atoms, 108 k-points, light settings) to 29 s (10 atoms, 7×7×7 k-mesh) on 4 vCPUs (AMD EPYC), summing to 91 s.", "r²SCAN+U single point, 4 runs (spin-polarised): from 10 s (10 atoms, 392 k-points) to 15 s (20 atoms, 196 k-points) on 16 vCPUs (AMD EPYC), summing to 53 s.", "r²SCAN+U relaxation (10 atoms, 98 k-points, spin-polarised, 5 steps): 10 s on 16 vCPUs (AMD EPYC).", "r²SCAN+U single point with band energies, 3 runs (10 atoms, 392 k-points, spin-polarised): from 12 s (bands at 29 k-points) to 19 s (bands at 92 k-points) on 16 vCPUs (AMD EPYC), summing to 43 s.", "Together these used 35 vCPU-minutes."]}}